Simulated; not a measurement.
{"material": "amorphous SiO₂/largely crystalline HfO₂ with an oxide layer of 75% La and 25% Sm", "family": "dipole layers between amorphous silica and largely crystalline hafnia", "design": {"dopant": "La", "codopant": "Sm", "share": 25}, "added_cations_1e14_per_cm2": {"La": 5.44, "Sm": 1.81}, "method": "Learned potentials made this structure. NEP89 quenched the two films, and PET-MAD relaxed them, and then, with every mass set to 25 u, melted the middle of the stack at 5000 K, held it at 3200 K for 4.5 ps, cooled it to 1400 K in 9 ps and then to 100 K, and relaxed it. r²SCAN in our DFT code at 500 eV (PAW, Γ point, dipole correction) then relaxed it for up to 12 steps, towards 0.12 eV/Å. Atoms tagged 0 stayed where the potentials put them, and those tagged 2 moved as one body. The undoped stacks' and crystalline oxides' values were calculated beforehand in our DFT code, with the same PAW files. A threshold shift is the vacuum step of a blank, which is the same stack with a layer of HfO₂, less this stack's. The learned potential is poor for open 4f shells, so it melted Y in place of Sm, and only the DFT relaxation tells the two apart. There Sm is trivalent, with its 4f electrons held in the core, so their levels are left out of the gap.", "check_against_measurements": "This method missed its check: for six elements, differences between mean shifts were 0.32 V off, where 0.25 was allowed and predicting no change gives 0.44. That supports a large change's direction, and not its size. The other quantities are unchecked. No measured shift was compared for Sm.", "limits": "There is no silicon channel, gate metal or fixed charge, and the layer was put at the interface by hand. The potentials have no explicit long-range electrostatics. PET-MAD's energies favour large dipoles more than r²SCAN's do, so it probably exaggerates differences between layers. The slab's free faces can set its gap. The melt's height is fixed by an assumed volume for each oxide, which the added thickness mostly repeats.", "note": "This is one small glass. Its step scatters from glass to glass by 0.6 to 1.2 V, depending on the layer, so only the mean of many is a prediction. A state's shares are as our DFT code divides it among the atoms, and another division would give other shares.", "caution": "Some of these results are doubtful; see the notes after them.", "zero_of_the_shifts": "The blank only adds HfO₂ to HfO₂, which should shift nothing, yet its vacuum step lies 0.26 ± 0.05 V from that of the stack with no layer, for an unknown cause. So the zero of these shifts is unsure by about that much, and those from the blank were mostly more negative than the measured ones.", "threshold_shift_of_all_cells_V": {"mean": -0.629, "standard_error": 0.072, "cells": 127, "mean_from_the_stack_with_no_layer": -0.373}, "r2SCAN": {"vacuum_step_hafnia_less_silica_eV": -1.943, "slab_gap_eV": 4.162, "highest_filled_state_shares": {"Si": 0.0, "O": 0.92, "Hf": 0.01, "La": 0.05, "Sm": 0.02}, "lowest_empty_state_shares": {"Si": 0.0, "O": 0.39, "Hf": 0.61, "La": 0.0, "Sm": 0.0}, "threshold_shift_V": 0.148, "largest_force_left_eV_per_angstrom": 0.1, "dopants": {"La": {"effective_coordination_number": 4.46, "oxygen_bond_angstrom": 2.387, "share_of_its_oxygens_on_Si": 0.65, "share_of_its_oxygens_on_Hf": 0.35}, "Sm": {"effective_coordination_number": 4.0, "oxygen_bond_angstrom": 2.246, "share_of_its_oxygens_on_Si": 0.56, "share_of_its_oxygens_on_Hf": 0.22}}, "Si_O_Si_bridges": 39, "oxygens_on_one_Si": 18, "O_O_bonds": 0}, "structure_from_the_learned_potentials": {"cell_angstrom": [10.5, 10.5, 29.0], "elements": "Si O O Si O O Si O O O O O O O O O O O Si Si O Si O O O O Si Si O O Si O O Si Si O Si O Si Si O O O O Si Si O O O O O O O Si Si O O O Si Si Si O O Si O O O Si O O O Si O O O O Hf O O O O Hf O O O O Hf O O O O O O Hf O Hf O O Hf O O O O Hf Hf Hf Hf Hf O Hf Hf Hf Hf O Hf Hf Hf O Hf O O O O Hf O Hf O O O O O O O O O O Hf O O Hf O Hf O O O O La O Sm O La Sm O La O O O O La La La O O O", "tags": "00100110100011011001000010011011101100100111100001101101110010010111010111121121111211222212122221221222112121112122112211122111221212221122211211111111111111111111", "positions_angstrom": [[9.808, 4.388, 5.819], [6.827, 3.411, 7.613], [9.983, 5.424, 9.855], [0.954, 9.727, 6.266], [6.502, 7.398, 5.27], [4.842, 6.749, 9.729], [2.928, 4.485, 9.01], [2.878, 5.903, 8.175], [8.521, 7.83, 9.558], [0.759, 0.532, 5.281], [5.803, 4.938, 5.822], [9.678, 7.114, 7.274], [4.186, 2.922, 14.773], [4.242, 1.836, 11.366], [9.866, 4.404, 7.434], [3.114, 8.418, 8.971], [7.786, 5.836, 11.481], [4.779, 7.23, 7.107], [6.358, 0.833, 6.254], [9.482, 10.091, 14.831], [8.28, 4.0, 5.425], [10.03, 7.358, 5.711], [0.396, 3.266, 5.326], [7.738, 0.859, 7.153], [6.708, 3.721, 12.662], [0.888, 8.255, 5.585], [6.811, 3.658, 6.016], [9.397, 5.736, 11.354], [3.28, 9.929, 11.221], [4.859, 0.7, 6.97], [10.306, 4.113, 8.956], [2.981, 7.378, 11.454], [5.167, 5.816, 12.136], [3.263, 0.778, 7.405], [5.906, 3.368, 8.964], [3.18, 4.886, 10.582], [3.914, 7.117, 8.45], [10.159, 9.804, 7.288], [6.476, 4.917, 11.646], [6.037, 6.415, 6.466], [4.265, 3.652, 8.432], [8.51, 1.359, 11.708], [6.115, 4.46, 10.114], [1.436, 3.803, 8.957], [4.046, 6.192, 11.042], [0.844, 1.93, 6.131], [7.196, 6.24, 7.624], [6.655, 10.052, 5.273], [10.175, 5.834, 5.144], [1.619, 1.466, 11.313], [2.762, 4.48, 16.342], [2.39, 1.992, 6.694], [0.996, 8.973, 10.443], [3.044, 1.013, 10.688], [7.415, 8.677, 5.668], [9.741, 1.224, 14.682], [9.381, 2.968, 9.728], [3.149, 0.947, 9.031], [9.21, 0.554, 7.8], [8.287, 7.394, 8.042], [8.297, 1.8, 10.182], [6.299, 2.237, 5.41], [8.869, 8.301, 5.023], [2.545, 8.663, 10.482], [10.222, 1.77, 7.331], [5.187, 9.975, 14.162], [8.151, 8.182, 18.125], [2.648, 3.354, 15.122], [7.6, 8.695, 7.31], [8.93, 0.446, 9.392], [2.43, 9.941, 6.934], [6.359, 10.119, 15.288], [9.186, 2.909, 17.007], [10.494, 9.35, 13.81], [6.325, 5.485, 20.352], [6.246, 9.035, 23.966], [4.65, 6.534, 19.836], [3.872, 7.937, 18.562], [2.748, 9.038, 23.968], [0.928, 5.451, 18.32], [9.643, 7.947, 20.087], [9.783, 4.207, 18.425], [2.724, 2.847, 20.105], [4.493, 6.632, 21.963], [9.542, 6.414, 15.372], [5.997, 5.707, 15.982], [4.491, 2.634, 23.539], [9.745, 6.596, 23.924], [0.995, 9.357, 22.154], [2.745, 3.783, 23.977], [8.214, 5.505, 18.122], [6.242, 1.342, 23.91], [6.235, 7.933, 19.754], [2.745, 10.472, 22.434], [0.987, 1.387, 21.954], [6.247, 10.473, 22.437], [4.491, 1.382, 21.954], [0.897, 0.406, 18.201], [9.746, 10.476, 22.44], [9.746, 9.04, 23.972], [9.72, 5.428, 20.289], [4.496, 9.355, 22.148], [7.995, 1.386, 21.958], [4.497, 7.888, 23.544], [1.037, 1.649, 19.86], [9.791, 9.424, 18.633], [0.992, 2.634, 23.544], [2.712, 4.166, 18.466], [6.24, 3.783, 23.967], [0.832, 6.74, 19.871], [7.974, 6.719, 19.78], [7.918, 1.568, 19.891], [7.998, 7.889, 23.545], [4.623, 0.077, 18.374], [6.243, 5.223, 22.443], [2.744, 5.224, 22.45], [2.768, 9.592, 18.247], [2.709, 5.7, 20.248], [0.996, 7.891, 23.549], [9.743, 1.344, 23.915], [6.259, 0.227, 20.332], [9.831, 0.194, 20.285], [1.018, 2.91, 18.135], [9.745, 5.226, 22.451], [7.998, 6.635, 21.962], [0.119, 1.58, 16.574], [9.6, 2.75, 19.843], [8.032, 0.216, 18.412], [7.996, 4.109, 22.157], [7.999, 9.357, 22.152], [4.413, 5.313, 18.272], [2.745, 6.596, 23.92], [1.146, 8.359, 18.68], [2.741, 1.341, 23.905], [0.994, 4.11, 22.162], [6.248, 6.593, 23.915], [6.375, 9.504, 18.523], [7.886, 9.644, 14.686], [4.49, 4.106, 22.152], [7.993, 2.637, 23.544], [9.742, 3.786, 23.976], [4.503, 1.623, 19.709], [1.71, 3.971, 13.946], [0.991, 6.637, 21.966], [6.346, 2.586, 19.256], [9.985, 4.599, 12.358], [0.626, 6.229, 13.918], [6.739, 2.08, 9.71], [7.789, 6.904, 16.314], [2.873, 9.374, 16.333], [0.131, 2.457, 12.683], [9.525, 9.022, 10.988], [6.425, 1.19, 15.701], [4.013, 6.803, 16.253], [1.787, 1.99, 15.563], [9.903, 9.997, 16.449], [9.968, 7.123, 11.96], [6.137, 8.98, 16.498], [5.615, 1.851, 13.115], [5.818, 3.352, 16.756], [2.698, 9.514, 14.094], [4.023, 2.642, 17.988], [2.678, 7.375, 14.462], [2.686, 0.249, 20.171]]}, "structure_after_r2SCAN": {"cell_angstrom": [10.5, 10.5, 29.0], "elements": "Si O O Si O O Si O O O O O O O O O O O Si Si O Si O O O O Si Si O O Si O O Si Si O Si O Si Si O O O O Si Si O O O O O O O Si Si O O O Si Si Si O O Si O O O Si O O O Si O O O O Hf O O O O Hf O O O O Hf O O O O O O Hf O Hf O O Hf O O O O Hf Hf Hf Hf Hf O Hf Hf Hf Hf O Hf Hf Hf O Hf O O O O Hf O Hf O O O O O O O O O O Hf O O Hf O Hf O O O O La O Sm O La Sm O La O O O O La La La O O O", "tags": "00100110100011011001000010011011101100100111100001101101110010010111010111121121111211222212122221221222112121112122112211122111221212221122211211111111111111111111", "positions_angstrom": [[9.808, 4.388, 5.819], [6.827, 3.411, 7.613], [9.954, 5.46, 9.828], [0.954, 9.727, 6.266], [6.502, 7.398, 5.27], [4.844, 6.753, 9.722], [2.927, 4.484, 9.0], [2.878, 5.903, 8.175], [8.498, 7.823, 9.56], [0.759, 0.532, 5.281], [5.803, 4.938, 5.822], [9.678, 7.114, 7.274], [4.363, 2.826, 14.324], [4.21, 1.796, 11.276], [9.866, 4.404, 7.434], [3.136, 8.436, 8.9], [7.759, 5.908, 11.476], [4.779, 7.23, 7.107], [6.358, 0.833, 6.254], [9.622, 10.21, 14.438], [8.28, 4.0, 5.425], [10.03, 7.358, 5.711], [0.396, 3.266, 5.326], [7.738, 0.859, 7.153], [6.708, 3.85, 12.764], [0.888, 8.255, 5.585], [6.811, 3.658, 6.016], [9.37, 5.784, 11.329], [3.293, 9.87, 11.116], [4.859, 0.7, 6.97], [10.304, 4.149, 8.952], [2.885, 7.328, 11.342], [5.141, 5.897, 12.139], [3.263, 0.778, 7.405], [5.89, 3.404, 8.96], [3.213, 4.856, 10.567], [3.914, 7.117, 8.45], [10.159, 9.804, 7.288], [6.459, 4.987, 11.685], [6.037, 6.415, 6.466], [4.265, 3.652, 8.432], [8.394, 1.396, 11.665], [6.094, 4.444, 10.17], [1.428, 3.815, 8.973], [4.028, 6.191, 11.013], [0.844, 1.93, 6.131], [7.196, 6.24, 7.624], [6.655, 10.052, 5.273], [10.175, 5.834, 5.144], [1.595, 1.322, 11.236], [2.993, 4.584, 15.723], [2.39, 1.992, 6.694], [0.975, 8.96, 10.282], [3.032, 0.96, 10.618], [7.415, 8.677, 5.668], [9.711, 1.346, 14.358], [9.387, 2.993, 9.729], [3.137, 0.948, 8.997], [9.21, 0.554, 7.8], [8.287, 7.394, 8.042], [8.29, 1.837, 10.13], [6.299, 2.237, 5.41], [8.869, 8.301, 5.023], [2.503, 8.633, 10.376], [10.222, 1.77, 7.331], [5.418, 9.939, 13.671], [8.413, 8.376, 17.606], [2.878, 3.422, 14.548], [7.6, 8.695, 7.31], [8.921, 0.482, 9.384], [2.43, 9.941, 6.934], [6.537, 10.129, 14.827], [9.356, 3.069, 16.533], [10.591, 9.591, 13.314], [6.584, 5.69, 19.799], [6.522, 9.273, 23.405], [4.91, 6.728, 19.276], [4.146, 8.171, 18.058], [3.024, 9.276, 23.407], [1.233, 5.658, 17.764], [9.919, 8.134, 19.565], [10.046, 4.467, 17.812], [2.986, 3.088, 19.511], [4.769, 6.87, 21.403], [10.062, 6.17, 15.248], [6.302, 5.845, 15.395], [4.767, 2.872, 22.979], [10.021, 6.834, 23.364], [1.271, 9.595, 21.594], [3.021, 4.021, 23.416], [8.438, 5.693, 17.616], [6.518, 1.58, 23.35], [6.5, 8.136, 19.242], [3.021, 10.71, 21.874], [1.263, 1.625, 21.394], [6.523, 10.711, 21.877], [4.767, 1.62, 21.393], [1.134, 0.614, 17.702], [10.022, 10.714, 21.88], [10.022, 9.278, 23.412], [10.008, 5.628, 19.72], [4.772, 9.593, 21.588], [8.271, 1.624, 21.398], [4.773, 8.126, 22.984], [1.299, 1.906, 19.31], [10.067, 9.6, 18.147], [1.268, 2.872, 22.984], [2.984, 4.361, 17.839], [6.516, 4.021, 23.407], [1.123, 6.928, 19.316], [8.236, 6.923, 19.231], [8.213, 1.798, 19.315], [8.274, 8.127, 22.984], [4.917, 0.289, 17.887], [6.519, 5.461, 21.883], [3.02, 5.462, 21.889], [3.046, 9.828, 17.793], [2.99, 5.921, 19.713], [1.272, 8.129, 22.989], [10.019, 1.582, 23.354], [6.577, 0.445, 19.788], [10.09, 0.421, 19.755], [1.27, 3.109, 17.516], [10.021, 5.464, 21.89], [8.274, 6.873, 21.402], [0.28, 1.74, 16.129], [9.894, 2.984, 19.264], [8.323, 0.416, 17.855], [8.272, 4.347, 21.597], [8.275, 9.595, 21.591], [4.644, 5.555, 17.668], [3.021, 6.834, 23.36], [1.434, 8.573, 18.188], [3.017, 1.579, 23.345], [1.27, 4.348, 21.602], [6.524, 6.831, 23.354], [6.658, 9.704, 18.031], [8.088, 9.576, 14.32], [4.766, 4.344, 21.592], [8.269, 2.875, 22.984], [10.018, 4.024, 23.416], [4.804, 1.878, 19.138], [2.058, 4.076, 13.313], [1.267, 6.875, 21.406], [6.626, 2.797, 18.707], [9.956, 4.627, 12.298], [1.016, 6.23, 13.617], [6.713, 2.098, 9.714], [8.172, 7.033, 15.705], [3.149, 9.772, 15.889], [0.232, 2.544, 12.525], [9.514, 9.121, 11.046], [6.659, 1.202, 15.153], [4.398, 7.109, 15.732], [1.81, 2.15, 14.9], [10.194, 10.058, 15.978], [9.985, 7.136, 11.956], [6.264, 9.062, 16.06], [5.951, 1.749, 12.645], [6.055, 3.521, 16.028], [2.808, 9.809, 13.71], [4.309, 2.843, 17.411], [2.852, 7.637, 14.16], [2.948, 0.491, 19.64]]}, "notes_on_the_results": {"known_limit": "Where our DFT code holds a lanthanide's 4f shell in the core, it uses pslibrary's PAW files with an added f projector. That projector was set by agreement with VASP, so a repeat in VASP isn't wholly independent. "}, "run_times": ["melt and quench of 2 cells with the learned potential PET-MAD, 64 runs (164 atoms): 2,258 to 6,462 s each on 4 vCPUs (AMD EPYC, Intel Xeon).", "r²SCAN relaxation in our DFT code, 128 runs (164 atoms): 135 to 974 s each on 16 vCPUs (AMD EPYC, Intel Xeon).", "HSE06 single point in our DFT code, 4 runs (164 atoms): 419 to 680 s each on 16 vCPUs (AMD EPYC, Intel Xeon)."]}